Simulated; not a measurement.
{"formula": "C10H10N4O8U", "space_group": "P-1", "property": "magnetic ground state among collinear orders", "method": {"name": "r²SCAN+rVV10", "program": "dft", "known_error": "On compounds of Ce, Yb and the actinides in our tests, it told rightly whether a magnet has a net moment or is an antiferromagnet in 29 of 41, and gave moments to 30 of 43 that have no magnetic order. Its competing phases and elements may have used any of our builds. Put on one zero, their energies agreed within 0.13 meV per atom in nine of ten, but about one magnetic run in fifty ended in another state."}, "notes": ["The values leave out spin–orbit coupling.", "In a crystal of molecules, the gap in r²SCAN+rVV10 was typically 35 to 45% narrower than by G₀W₀ in our tests.", "With spin–orbit coupling a gap in r²SCAN+rVV10 is usually too narrow, so it needn't be nearer the real one than the gap without."], "caution": "Some of these results are doubtful; see the notes after them.", "structure": {"cell": {"a": 7.812, "b": 7.732, "c": 11.814, "alpha": 84.42, "beta": 75.73, "gamma": 88.34}, "sites": [["U", "2i", 0.1197, 0.1972, 0.2456], ["C", "2i", 0.0154, 0.5627, 0.3672], ["C", "2i", 0.0959, 0.8155, 0.1001], ["C", "2i", 0.1639, 0.6812, 0.031], ["C", "2i", 0.2095, 0.5685, 0.3589], ["C", "2i", 0.2843, 0.6987, 0.4043], ["C", "2i", 0.3739, 0.8652, 0.118], ["C", "2i", 0.4384, 0.7267, 0.0527], ["C", "2i", 0.4451, 0.4247, 0.6586], ["C", "2i", 0.4803, 0.4432, 0.2973], ["C", "2i", 0.4932, 0.9807, 0.158], ["O", "2i", 0.0309, 0.5599, 0.6854], ["O", "2i", 0.0853, 0.3316, 0.5793], ["O", "2i", 0.0846, 0.0943, 0.3898], ["O", "2i", 0.1495, 0.2902, 0.0982], ["O", "2i", 0.1609, 0.905, 0.7479], ["O", "2i", 0.3186, 0.0464, 0.548], ["O", "2i", 0.3455, 0.0486, 0.8668], ["O", "2i", 0.4162, 0.1064, 0.2129], ["N", "2i", 0.202, 0.9082, 0.1433], ["N", "2i", 0.307, 0.4406, 0.3056], ["N", "2i", 0.3333, 0.6353, 0.0078], ["N", "2i", 0.4578, 0.7023, 0.3949], ["H", "2i", 0.0435, 0.1519, 0.8809], ["H", "2i", 0.077, 0.6111, -0.0066], ["H", "2i", 0.2029, 0.8009, 0.4474], ["H", "2i", 0.2269, 0.9606, 0.6665], ["H", "2i", 0.2296, 0.9418, 0.8026], ["H", "2i", 0.2286, 0.1266, 0.5306], ["H", "2i", 0.3043, 0.4231, 0.6654], ["H", "2i", 0.4124, 0.121, 0.5586], ["H", "2i", 0.4229, 0.3083, 0.965], ["H", "2i", 0.4406, 0.661, 0.7444]], "relaxed_in": "r²SCAN+rVV10", "starting_structure": "a measured one from the Crystallography Open Database"}, "values": {"magnetic_order": "none", "kind_of_order_is_decided_in_this_method": true, "net_moment_μB_per_formula_unit": 0.0}, "ground_state": {"method": "r²SCAN+rVV10", "program": "dft", "energy_above_hull_meV_per_atom": 213}, "notes_on_the_results": {"notes": ["Its volume ends 6% smaller than in the measured structure from which it began. The calculation leaves out thermal and zero-point expansion.", "No moments survive from a start with parallel spins.", "The ground state's band edges weren't searched for again with spin–orbit coupling, so its gap with that may be too wide."]}}